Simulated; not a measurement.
{"step": "CH3O* → CH3* + O*", "face": "RhAl(110)", "about": "Part of a network of reactions for the thermal atomic layer deposition of RhAl on itself. The slab was cut from the crystal at rev-vdW-DF2's lattice (a = 2.990 Å), and is 6.4 Å thick, with its lowest 50% of atoms held and Al and Rh outermost. In rev-vdW-DF2 it had the lowest surface energy of 8 endings of 5 low-index faces that aren't polar, each in its smallest cell, at chemical potentials midway between those of the film's equilibria with its two neighbouring solids. In rev-vdW-DF2's tests of this slab with Cl, CO and an adatom, a finer k-mesh than the energies' moved an energy of adsorption by up to 0.04 eV (2.3%), a wider cell (where the site was the same) by 0.009 eV (0.5%), and more held layers by 0.06 eV (3.7%), where the percentages are of those energies' mean size.", "method": "Plane-wave PAW DFT in our DFT code. rev-vdW-DF2 made the structures and vibrations, from starts that learned potentials proposed, and r²SCAN+rVV10, optB88-vdW and RPBE are single points on those structures. optB88-vdW is close kin to rev-vdW-DF2, so their agreement shows little, and RPBE has no dispersion, so it binds large fragments too weakly. A star marks what is adsorbed. Each fragment is alone in its cell on a clean face, where a film that grows is crowded and rough. Energies are electronic, with no zero-point energy unless they say so. The slab is Al32Rh32, with its lowest 32 atoms held, in a cell of 1.01 nm² by 22.5 Å, with a dipole correction. Its k-mesh is 2×2 shifted for structures and 3×3 for energies, which are extrapolated from a Gaussian smearing of 0.2 eV. Each energy had a search for lower electronic states. rev-vdW-DF2's also tested for a magnet, and the other methods have spin only where it found one. Wavenumbers are with the slab held still, so by the reduced mass the stretch of a bond to one of its atoms is too low, by up to about half where that atom is much the lighter. Reactants and products are each at their lowest found, and apart, from runs that aren't among those timed here. Atoms count as bonded within 1.22 times the sum of their covalent radii plus 0.1 Å, and hollows of different stacking aren't told apart.", "search": "The learned potential PET-MAD began 18 scans and 40 guesses with the bonds half made, and refined the lowest, which it also tried at 24 other places. Another learned potential climbed from 32 copies of the lowest tops. DFT tried 3 of the lowest paths, and a lower one may exist. Moves between sites and conformers are taken to be faster than the step. One calculator jumped between all these structures, which is the likely cause of any warning on its trajectory's energy.", "known_errors": ["Against 15 barriers of small molecules on Ru, Rh, Ir and NiAl, derived from measurements (three are those of functionals that match molecular beams, one of them RPBE), the mean absolute error was 0.41 eV (46% of the mean size) in rev-vdW-DF2, 0.50 (55%) in r²SCAN+rVV10, 0.35 (39%) in optB88-vdW and 0.16 (18%) in RPBE. On average rev-vdW-DF2 put the 7 from the gas 0.56 eV (77%) too low, the 5 splittings on the surface 0.29 eV (31%) too low and the 3 recombinations 0.28 eV (22%) too high. In rev-vdW-DF2, 29 differences between them of over 0.2 eV (0.87 on average) were 58% off, and 86% had the right sign. So rev-vdW-DF2 missed our pass mark (0.2 eV and 25%, with differences under 50% off and 85% right in sign). RPBE met it. Trends between faces are barely tested. No measured case had a halogen, a precursor or a large ligand, or was on Mo or a silicide.", "A random 162 steps were searched again on PET-MAD alone, about three times as hard and from another seed. In rev-vdW-DF2 its top was over 0.1 eV lower (about 14% of a typical barrier) in 24, and that much higher in 11. Only 10 of the lower ones were converged saddles that lead to the products, and those were at most 0.5 eV lower.", "As a test of the program alone, VASP made r²SCAN+rVV10 single points on the same structures for 1099 steps of smaller fragments without spin. Its barriers differed from our DFT code's by a mean 0.004 eV (0.6% of their mean size), and by at most 0.03."], "outcome": "The top is a saddle that was converged on DFT's forces, with a negative curvature along its mode. DFT relaxations from its two sides gave the structures before and after it. Those could stop at 0.05 eV/Å, so either may be a shelf and no true minimum.", "top_above_the_reactants_eV": {"rev-vdW-DF2": 1.32, "r²SCAN+rVV10": 1.36, "optB88-vdW": 1.32, "RPBE": 1.42, "range": "0.10 eV, 7% of their mean size (0.04 eV without RPBE)"}, "reaction_energy_eV": {"rev-vdW-DF2": -0.29, "r²SCAN+rVV10": -0.45, "optB88-vdW": -0.28, "RPBE": -0.17, "range": "0.28 eV, 94% of their mean size (0.17 eV without RPBE)", "signs": "agree"}, "rates": {"about": "By transition-state theory, at kT/h over the highest in free energy of the top and the two sides, with no tunnelling, diffusion or count of equivalent paths. Where two fragments meet, a constant is per site, and is to be multiplied by both coverages. The adsorbate's atoms vibrate harmonically on a rigid slab, with imaginary modes and those under 50 cm⁻¹ raised to that, which understates the entropy of what is loosely bound.", "°C": [200, 300, 400], "forward": {"rev-vdW-DF2_zero_point_change_to_the_top_eV": -0.13, "rev-vdW-DF2_prefactor_over_the_top_at_300_°C_per_s": "5.0e+12", "log10_rate_constant_per_s": {"rev-vdW-DF2": [-0.1, 2.2, 3.8], "r²SCAN+rVV10": [-0.5, 1.9, 3.5], "optB88-vdW": [0.0, 2.3, 3.9], "RPBE": [-1.1, 1.4, 3.1], "range": [1.1, 0.9, 0.8], "range_without_RPBE": [0.5, 0.4, 0.4]}}, "backward": {"rev-vdW-DF2_zero_point_change_to_the_top_eV": 0.0, "rev-vdW-DF2_prefactor_over_the_top_at_300_°C_per_s": "1.3e+13", "log10_rate_constant_per_s": {"rev-vdW-DF2": [-4.0, -1.0, 1.1], "r²SCAN+rVV10": [-6.1, -2.8, -0.4], "optB88-vdW": [-3.9, -0.9, 1.2], "RPBE": [-3.8, -0.8, 1.3], "range": [2.3, 2.0, 1.7], "range_without_RPBE": [2.2, 1.9, 1.6]}}}, "in_rev-vdW-DF2": {"apart": {"CH3O*": "O to 2 Al and 1 Rh", "CH3*": "C to 1 Al and 2 Rh", "O*": "O to 2 Al and 1 Rh"}, "along_the_path": {"before": {"eV_against_the_top_on_the_structures_mesh": -1.29, "parting_C1–O5_Å": 1.46, "bonded": "O to 2 Al and 1 Rh"}, "top": {"eV_against_the_top_on_the_structures_mesh": 0.0, "parting_C1–O5_Å": 1.96, "bonded": "C to 1 Rh; H to 1 Rh; O to 2 Al"}, "after": {"eV_against_the_top_on_the_structures_mesh": -1.37, "parting_C1–O5_Å": 3.04, "bonded": "C to 1 Rh; O to 2 Al and 1 Rh"}}, "at_the_top": {"bonds_to_the_slab_Å": {"C1–Rh(s)": [2.47], "H2–Rh(s)": [2.0], "O5–Al(s)": [1.85, 1.85]}, "own_bonds_Å": {"C1–H2": 1.13, "C1–H3": 1.09, "C1–H4": 1.09}, "bader_charge_e": -1.21, "bader_charges_e": {"C1": -0.03, "H2": 0.04, "H3": 0.06, "H4": 0.06, "O5": -1.34}, "work_function_eV": {"clean": 5.05, "with_it": 4.63}, "d_band_centre_of_the_bonded_atoms_when_clean_eV": -1.61, "largest_move_of_a_slab_atom_Å": 0.2, "wavenumbers_cm-1": "539i 126 142 163 220 391 454 744 759 1111 1264 1378 2628 3058 3154", "structure_Å": "C1 0.00 0.00 2.21; H2 -0.88 0.63 1.90; H3 0.75 0.59 2.73; H4 -0.31 -0.91 2.72; O5 1.31 -0.92 1.07; Rh(s) -0.72 0.51 -0.09; Al(s) 2.01 0.41 -0.01; Al(s) 0.29 -2.02 -0.01"}}, "run_times": ["a search for a fragment's poses with the learned potential PET-MAD (69 atoms): 154 s on 16 vCPUs (AMD EPYC).", "a search for a step's saddles with the learned potential PET-MAD (69 atoms): 558 s on 16 vCPUs (AMD EPYC).", "rev-vdW-DF2 search for a saddle and its ends in our DFT code, with the learned potential PET-MAD choosing the steps, 2 runs (69 atoms): 361 to 447 s each on 16 vCPUs (AMD EPYC).", "rev-vdW-DF2 relaxation of a slab in our DFT code (64 atoms): 21 s on 16 vCPUs (AMD EPYC).", "rev-vdW-DF2 single point on a slab in our DFT code, with a search for lower electronic states, 3 runs (64 to 69 atoms): 12 to 286 s each on 16 vCPUs (AMD EPYC).", "r²SCAN+rVV10 single point on a slab in our DFT code, with a search for lower electronic states, 2 runs (64 to 69 atoms): 55 to 82 s each on 16 vCPUs (AMD EPYC).", "optB88-vdW single point on a slab in our DFT code, with a search for lower electronic states, 2 runs (64 to 69 atoms): 19 to 150 s each on 16 vCPUs (AMD EPYC, Intel Xeon).", "RPBE single point on a slab in our DFT code, with a search for lower electronic states, 2 runs (64 to 69 atoms): 16 to 17 s each on 16 vCPUs (AMD EPYC).", "searches for saddles and their ends with a learned potential, and not DFT (69 atoms): 20 s on one shared H100.", "rev-vdW-DF2 force constants of an adsorbate by finite differences in our DFT code (69 atoms): 265 s on 16 vCPUs (AMD EPYC)."]}